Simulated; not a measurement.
{"material": "amorphous Zn₆₁Sn₁₉In₁₁Ga₉ oxide", "family": "amorphous oxide semiconductors", "design": {"base": "Zn", "second": "In", "second_percent": 11, "third": "Ga", "third_percent": 9, "fourth": "Sn", "fourth_percent": 19}, "nominal_atomic_percent": {"Ga": 3.93, "In": 4.8, "O": 56.33, "Sn": 8.3, "Zn": 26.64}, "method": "One cell of this glass, which learned potentials quenched from the melt and DFT then relaxed. One cell's values scatter about the glass's. Springs kept the hot anions from pairing. So fast a quench leaves more disorder than a real glass has, and the composition may really crystallise or unmix. VASP then calculated the cells in r²SCAN+rVV10 at one k-point, without spin. A cell counts as relaxed if no force is over 0.15 eV/Å. A learned potential proposes how the ions follow a strain or a field, and directions in which it slides are pinned. That can leave one cell's modulus a fifth too high. The moduli are Voigt's averages, an upper bound. Neighbours are counted within 1.32 times the cation's usual distance to its three nearest anions, and their means are over the cations. The mean bond length averages each kind of bond's median. The formation energy is from the elements' crystals and molecules, whose runs had their own cutoff and k-meshes, with no correction. The electrons' responses are plain r²SCAN's. ε∞ is from our DFT code, by perturbation theory on a 3×3×3 mesh, with the cells as VASP had relaxed them. The ions' part of κ is VASP's, with Born charges from a finite field at one k-point. The spectrum is VASP's, of independent electrons on a 3×3×3 mesh, with the empty bands raised by HSE06's shift. Tauc's line is fitted where α is 30,000 to 200,000 per cm, and no gap is given where it ends well below the cells' lowest transitions. The index is at 633 nm, from our DFT code's ε∞, with that spectrum's dispersion.", "check_against_measurements": {"summary": "Against measurements on dense films and bulk glasses of oxides and oxynitrides, this method's mean error, and its root-mean-square error in a change, were: density 1% low and 5% (45 cases); Young's modulus 18% low and 21% (29 cases); index 1% high and 3% (34 cases); dielectric constant κ 3% low and 37% (76 cases); Tauc gap 13% low and 23% (31 cases, and 1 with no value). Over amorphous materials of all sorts, they were 1% high and 2% for 50 bond lengths, and 1% high and 13% for 53 coordination numbers. No formation energy or thermal conductivity was compared. Those cases had ε∞ from VASP's finite field at one k-point, so the index and κ with our DFT code's ε∞ haven't been compared with measurements.", "properties": {"density": {"bar": "met", "least_change_taken_as_resolved": "12%"}, "Young's modulus": {"bar": "missed, with an error in a change of 21% (23% among films), against a bar of 11% and 64% for predicting no change", "least_change_taken_as_resolved": "26%"}, "refractive index": {"bar": "missed, with an error in a change of 4.1% among films, against a bar of 3.5% and 19% for predicting no change", "least_change_taken_as_resolved": "7%"}, "dielectric constant κ": {"bar": "missed, with an error in a change of 37% (45% among films), against a bar of 15% and 90% for predicting no change", "least_change_taken_as_resolved": "57%"}, "mean bond length": {"bar": "missed, with an error in a change of 2.7% among films, against a bar of 2% and 22% for predicting no change", "least_change_taken_as_resolved": "4%"}, "mean coordination number": {"bar": "missed, with an error in a change of 13% (15% among films), against a bar of 10% and 69% for predicting no change", "least_change_taken_as_resolved": "17%"}}}, "atoms_in_the_cell": {"Ga": 3, "In": 5, "O": 54, "Sn": 8, "Zn": 26}, "density_g_per_cm3": 5.934, "youngs_modulus_gpa": 114.815, "mean_coordination": 4.714, "mean_bond_length_angstrom": 2.029, "formation_energy_ev_per_atom": -1.688, "static_dielectric_constant": 11.172, "refractive_index": 2.1, "bulk_modulus_gpa": 110.336, "shear_modulus_gpa": 43.275, "electronic_dielectric_constant": 4.167, "hse06_gap_between_levels_at_gamma_ev": 2.551, "failures": [], "structure_from_the_learned_potential": {"cubic_cell_side_angstrom": 10.651, "positions_angstrom": {"Ga": [[2.367, 10.334, 7.65], [4.859, 8.625, 6.939], [3.463, 4.434, 2.211]], "In": [[5.656, 1.288, 7.422], [3.102, 2.092, 0.254], [8.777, 3.425, 7.172], [5.246, 7.343, 1.115], [6.091, 5.049, 3.592]], "O": [[5.691, 9.036, 2.449], [6.974, 2.765, 8.122], [0.098, 7.03, 6.504], [1.097, 0.702, 0.372], [3.753, 0.033, 0.405], [2.684, 2.557, 2.401], [4.334, 10.155, 7.912], [2.662, 4.542, 7.292], [5.284, 5.567, 8.901], [1.019, 6.336, 9.363], [4.304, 3.948, 3.827], [1.772, 5.218, 1.868], [8.145, 5.626, 7.322], [8.825, 0.398, 0.443], [1.992, 9.598, 6.024], [10.262, 7.415, 3.659], [6.644, 10.531, 6.152], [8.911, 2.525, 5.26], [4.465, 2.352, 6.171], [10.212, 2.569, 2.438], [4.348, 2.28, 9.072], [1.847, 9.259, 9.049], [6.562, 8.047, 7.499], [10.551, 4.513, 7.625], [4.948, 0.611, 3.675], [6.279, 0.963, 0.532], [8.065, 5.44, 4.379], [2.044, 1.54, 4.862], [4.538, 3.648, 0.86], [7.041, 0.111, 8.761], [7.281, 3.46, 0.025], [9.459, 2.044, 8.723], [4.32, 6.169, 2.606], [9.556, 5.043, 1.965], [0.307, 4.305, 4.404], [3.545, 7.375, 7.333], [7.133, 3.3, 3.02], [6.872, 6.15, 1.833], [1.815, 1.356, 8.01], [9.236, 8.435, 8.589], [7.664, 0.071, 3.285], [9.365, 9.957, 6.108], [6.295, 8.753, 10.565], [8.641, 6.281, 9.888], [10.499, 10.586, 3.45], [5.41, 5.897, 5.506], [1.367, 3.291, 10.317], [3.235, 7.729, 0.245], [0.457, 8.283, 0.742], [8.599, 8.5, 1.635], [7.652, 8.111, 4.695], [2.252, 6.34, 4.853], [2.288, 9.547, 2.516], [4.713, 8.669, 5.1]], "Sn": [[6.313, 9.664, 4.346], [7.284, 10.0, 1.378], [7.839, 1.7, 9.824], [7.974, 9.54, 7.456], [2.032, 9.551, 0.416], [9.025, 3.817, 3.633], [9.875, 6.422, 8.195], [3.854, 2.103, 4.296]], "Zn": [[4.385, 5.501, 7.137], [10.434, 8.906, 2.49], [1.492, 4.484, 8.852], [1.078, 2.632, 3.652], [6.945, 6.45, 8.785], [8.09, 5.093, 0.705], [4.031, 6.913, 4.43], [1.147, 5.012, 6.039], [1.533, 6.647, 0.646], [9.701, 8.23, 5.302], [2.662, 7.463, 8.997], [6.177, 2.65, 1.543], [0.873, 5.999, 3.484], [1.632, 10.342, 4.276], [10.276, 0.814, 1.676], [9.256, 8.126, 10.519], [0.325, 3.948, 1.175], [4.07, 10.193, 2.355], [8.361, 6.983, 3.004], [5.52, 3.8, 9.56], [3.079, 2.668, 7.5], [1.901, 7.73, 6.125], [0.506, 1.604, 9.381], [5.218, 10.204, 9.82], [9.048, 0.639, 4.658], [7.223, 6.565, 5.869]]}}, "structure_relaxed_by_dft": {"cubic_cell_side_angstrom": 10.633, "positions_angstrom": {"Ga": [[2.357, 10.319, 7.629], [4.856, 8.61, 6.926], [3.456, 4.439, 2.208]], "In": [[5.647, 1.288, 7.411], [3.099, 2.082, 0.256], [8.752, 3.429, 7.16], [5.234, 7.328, 1.106], [6.077, 5.049, 3.592]], "O": [[5.686, 9.015, 2.442], [6.953, 2.771, 8.107], [0.084, 7.018, 6.493], [1.105, 0.7, 0.371], [3.749, 0.027, 0.41], [2.685, 2.538, 2.396], [4.327, 10.153, 7.89], [2.664, 4.536, 7.283], [5.258, 5.575, 8.917], [1.023, 6.315, 9.348], [4.294, 3.951, 3.83], [1.763, 5.207, 1.871], [8.127, 5.608, 7.321], [8.814, 0.383, 0.423], [1.99, 9.572, 6.001], [10.252, 7.413, 3.653], [6.629, 10.515, 6.141], [8.888, 2.524, 5.254], [4.471, 2.357, 6.155], [10.179, 2.567, 2.426], [4.333, 2.265, 9.062], [1.854, 9.24, 9.034], [6.561, 8.03, 7.491], [10.535, 4.496, 7.613], [4.949, 0.61, 3.67], [6.263, 0.961, 0.536], [8.056, 5.442, 4.368], [2.05, 1.536, 4.866], [4.534, 3.647, 0.857], [7.035, 0.114, 8.745], [7.276, 3.449, 0.038], [9.438, 2.059, 8.718], [4.306, 6.174, 2.605], [9.535, 5.051, 1.968], [0.306, 4.286, 4.394], [3.544, 7.353, 7.317], [7.109, 3.287, 3.038], [6.85, 6.137, 1.826], [1.792, 1.361, 7.985], [9.227, 8.42, 8.566], [7.66, 0.077, 3.266], [9.366, 9.968, 6.105], [6.288, 8.729, 10.535], [8.633, 6.275, 9.873], [10.485, 10.579, 3.437], [5.417, 5.888, 5.503], [1.37, 3.283, 10.316], [3.231, 7.701, 0.245], [0.454, 8.27, 0.736], [8.585, 8.486, 1.632], [7.646, 8.113, 4.69], [2.249, 6.316, 4.853], [2.283, 9.516, 2.51], [4.711, 8.659, 5.084]], "Sn": [[6.306, 9.66, 4.332], [7.267, 9.979, 1.369], [7.818, 1.699, 9.807], [7.969, 9.53, 7.44], [2.03, 9.528, 0.414], [9.006, 3.811, 3.63], [9.861, 6.403, 8.186], [3.855, 2.103, 4.288]], "Zn": [[4.387, 5.481, 7.123], [10.413, 8.899, 2.48], [1.488, 4.457, 8.838], [1.074, 2.609, 3.64], [6.924, 6.455, 8.78], [8.073, 5.086, 0.692], [4.019, 6.914, 4.425], [1.142, 4.993, 6.03], [1.514, 6.623, 0.643], [9.694, 8.239, 5.289], [2.669, 7.435, 8.982], [6.161, 2.643, 1.553], [0.873, 5.993, 3.487], [1.633, 10.324, 4.26], [10.255, 0.815, 1.66], [9.242, 8.121, 10.494], [0.324, 3.944, 1.181], [4.067, 10.174, 2.35], [8.367, 6.959, 2.979], [5.503, 3.798, 9.556], [3.068, 2.662, 7.477], [1.888, 7.703, 6.133], [0.494, 1.598, 9.371], [5.197, 10.175, 9.794], [9.04, 0.647, 4.644], [7.228, 6.563, 5.866]]}}, "run_times": ["r²SCAN response to a field in our DFT code, 4 runs (96 to 103 atoms): 27 to 35 s each on one H100."]}